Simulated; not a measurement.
{"formula": "Ti(SO4)2·2H2O", "space_group": "P2_1/c", "property": "electric field gradients and quadrupole couplings", "method": {"name": "r²SCAN+rVV10", "program": "dft", "known_error": "In our tests on 74 crystals, 83 quadrupole couplings of various elements lay typically 10% from the measured ones, and within 25% four times in five, though small ones can be far off."}, "notes": ["The gradients are for atoms at rest. Vzz is the tensor's principal value of largest size. A coupling is the size of eQVzz/h, for the isotope's tabulated quadrupole moment Q (Stone, IAEA, INDC(NDS)-0833, 2021). A site's number counts its element's sites in the structure's order.", "Our tests had no ²H. Where water or a CH₃, NH₃ or NH₄ group turns, a measured coupling is an average, and can be far smaller.", "The remaining notes are on the crystal's structure and ground state.", "The gap in r²SCAN+rVV10 is typically 20 to 30% too narrow, by our tests."], "values": {"sites": {"Ti": {"Vzz_1e21_V_per_m2": 1.95, "asymmetry": 0.13, "Vzz_axis": "at 80° to its shortest bond (to O)", "isotope": "49Ti", "quadrupole_coupling_size_MHz": 11.6, "highest_NQR_line_MHz": 2.49}, "H1": {"Vzz_1e21_V_per_m2": 2.86, "asymmetry": 0.15, "isotope": "2H", "quadrupole_coupling_size_MHz": 0.198, "highest_NQR_line_MHz": 0.156}, "H2": {"Vzz_1e21_V_per_m2": 2.83, "asymmetry": 0.17, "isotope": "2H", "quadrupole_coupling_size_MHz": 0.195, "highest_NQR_line_MHz": 0.155}, "S": {"Vzz_1e21_V_per_m2": -4.8, "asymmetry": 0.57, "isotope": "33S", "quadrupole_coupling_size_MHz": 8.05, "highest_NQR_line_MHz": 4.24}, "O1": {"Vzz_1e21_V_per_m2": 13.9, "asymmetry": 0.11, "isotope": "17O", "quadrupole_coupling_size_MHz": 8.58, "highest_NQR_line_MHz": 2.57}, "O2": {"Vzz_1e21_V_per_m2": 13.6, "asymmetry": 0.07, "isotope": "17O", "quadrupole_coupling_size_MHz": 8.43, "highest_NQR_line_MHz": 2.53}, "O3": {"Vzz_1e21_V_per_m2": -12.5, "asymmetry": 0.54, "isotope": "17O", "quadrupole_coupling_size_MHz": 7.76, "highest_NQR_line_MHz": 2.21}, "O4": {"Vzz_1e21_V_per_m2": 12.9, "asymmetry": 0.15, "isotope": "17O", "quadrupole_coupling_size_MHz": 7.98, "highest_NQR_line_MHz": 2.38}, "O5": {"Vzz_1e21_V_per_m2": 12.6, "asymmetry": 0.08, "isotope": "17O", "quadrupole_coupling_size_MHz": 7.8, "highest_NQR_line_MHz": 2.34}}}, "structure": {"cell": {"a": 6.994, "b": 5.439, "c": 9.681, "beta": 107.56}, "sites": [["Ti", "2a", 0, 0, 0], ["H", "4e", 0.2597, 0.1592, 0.4694], ["H", "4e", 0.3739, 0.1541, 0.0966], ["S", "4e", 0.2491, 0.7623, 0.7967], ["O", "4e", 0.0708, 0.6563, 0.3428], ["O", "4e", 0.1607, 0.7357, 0.6328], ["O", "4e", 0.2391, 0.2153, 0.0386], ["O", "4e", 0.3193, 0.5258, 0.8593], ["O", "4e", 0.4001, 0.5475, 0.326]], "relaxed_in": "r²SCAN+rVV10", "starting_structure": "a guess, made by putting other elements into another crystal's structure, and relaxing or resizing it with learned potentials"}, "ground_state": {"method": "r²SCAN+rVV10", "program": "dft", "energy_above_hull_meV_per_atom": 3, "magnetic_order": "none"}, "notes_on_the_results": {"notes": ["Among the atoms of Ti, Vzz lies along 2 different directions."]}, "run_times": {"this_property": ["r²SCAN+rVV10 single point with electric field gradients (34 atoms, 120 k-points): 8 s on 16 vCPUs (AMD EPYC)."]}}